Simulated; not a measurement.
{"formula": "La2NiCu2", "space_group": "C2/m", "property": "orbital make-up of the electronic states", "method": {"name": "r²SCAN, with Löwdin's projections of the states", "program": "our DFT code", "known_error": "In our tests on 61 crystals, our DFT code and VASP agreed within 0.05 eV on a centre and 1 point on a share nine times in ten, but another choice of orbitals often changes a share by 10 to 60% of itself, and typically moves a centre by 0.1 eV, or by 0.3 for an early metal's d and 0.7 for a metal's p."}, "notes": ["Our DFT code projects the states on free atoms' orbitals, made orthogonal by Löwdin's method, and our own script averages over energy, so counts and shares are approximate.", "A shell's centre is the mean energy of the middle 80% of its filled states, over all its element's atoms, and its marks are the means around their 10% and 90% points. Its count includes its share of the bonds, so a formally empty shell has one too.", "Energies are from the Fermi level, and states are counted down to −12 eV, or −17 for La 5d. A shell may have gaps between its marks, so its centre is a mean and needn't be a level. Weight in a distant band can pull a mark far out, and the centre too.", "Densities of states are of both spins, and are converged to about 5%, except beside narrow peaks and in dips. Those at the Fermi level are averaged over about 0.1 eV, so beside a steep edge they take in its tail.", "The rest of the states lies in shells that aren't named, such as most elements' outer s, or in no orbital, as between the atoms. Most metals' empty p shells aren't projected on, so their neighbours' counts and shares take in part of that weight.", "The d shell of La is wide enough to take in part of the neighbours' states, so its weight in the filled states and at the Fermi level can be too high.", "The f shell of La is empty in the free atom, so its count is mixed in from other states, and its weight in the filled states and at the Fermi level depends much on the projection."], "values": {"filled_shells": {"La 5d": {"electrons_per_atom": 2.4, "centre_eV": -2.08, "lower_mark_eV": -4.2, "upper_mark_eV": -0.3}, "La 4f": {"electrons_per_atom": 0.2, "centre_eV": -1.8, "lower_mark_eV": -3.6, "upper_mark_eV": -0.3}, "Ni 3d": {"electrons_per_atom": 8.9, "centre_eV": -1.75, "lower_mark_eV": -3.0, "upper_mark_eV": -1.1}, "Cu 3d": {"electrons_per_atom": 9.7, "centre_eV": -3.24, "lower_mark_eV": -3.8, "upper_mark_eV": -2.4}}, "states_at_the_fermi_level_per_eV_per_atom": 0.55, "mean_states_per_eV_per_atom_in_ranges_from_the_fermi_level": {"−1.5 to 0 eV": 0.77, "−0.3 to 0 eV": 0.55, "0 to 0.3 eV": 0.68, "0 to 1.5 eV": 1.02}, "shares_at_the_fermi_level_percent": {"La 5d": 57, "Ni 3d": 10, "La 4f": 5, "Cu 3d": 5, "the rest": 23}, "states_at_the_fermi_level_per_eV_per_atom_of_its_element": {"La 5d": 0.78, "La 4f": 0.074, "Ni 3d": 0.28, "Cu 3d": 0.067}}, "structure": {"cell": {"a": 10.735, "b": 4.015, "c": 11.507, "beta": 117.96}, "sites": [["La", "4i", 0.0624, 0, 0.3607], ["La", "4i", 0.203, 0, 0.1178], ["Ni", "4i", 0.2641, 0, 0.6864], ["Cu", "4i", 0.3747, 0, 0.4167], ["Cu", "4i", 0.4958, 0, 0.1141]], "relaxed_in": "r²SCAN", "starting_structure": "a calculated one from the Alexandria database"}, "ground_state": {"method": "r²SCAN", "program": "our DFT code", "energy_above_hull_meV_per_atom": 7, "magnetic_order": "none"}, "notes_on_the_results": {"notes": ["Within 1.5 eV of the Fermi level the density of states, per eV and atom and averaged over about 0.1 eV, is highest (2.05) at the lower end of that range. Within 1.5 eV of the Fermi level it is lowest (0.49) at −0.85 eV."]}, "run_times": {"this_property": ["Our DFT code, r²SCAN single point with density of states (10 atoms, 10×10×10 k-mesh, 18×18×18 k-mesh for the density of states): 6.6 min on 16 vCPUs (AMD EPYC)."]}}